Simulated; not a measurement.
{"formula": "Cs2SrP4O12", "space_group": "I-4", "property": "electric field gradients and quadrupole couplings", "method": {"name": "r²SCAN", "program": "dft", "known_error": "In our tests on 74 crystals, 83 quadrupole couplings of various elements lay typically 10% from the measured ones, and within 25% four times in five, though small ones can be far off."}, "notes": ["The gradients are for atoms at rest. Vzz is the tensor's principal value of largest size. A coupling is the size of eQVzz/h, for the isotope's tabulated quadrupole moment Q (Stone, IAEA, INDC(NDS)-0833, 2021). A site's number counts its element's sites in the structure's order.", "The remaining notes are on the crystal's structure and ground state.", "The gap in r²SCAN is typically 20 to 30% too narrow, by our tests."], "structure": {"cell": {"a": 7.835, "c": 10.534}, "sites": [["Cs", "4e", 0, 0, 0.1741], ["Sr", "2c", 0, 0.5, 0.25], ["P", "8g", 0.1598, 0.2043, 0.5241], ["O", "8g", 0.0387, 0.8149, 0.5659], ["O", "8g", 0.1429, 0.6808, 0.0576], ["O", "8g", 0.1829, 0.7401, 0.3567]], "relaxed_in": "r²SCAN", "starting_structure": "a guess, made by putting other elements into another crystal's structure, and relaxing or resizing it with learned potentials"}, "values": {"sites": {"Cs": {"Vzz_1e21_V_per_m2": -8.21, "asymmetry": 0.23, "isotope": "133Cs", "quadrupole_coupling_size_MHz": 0.681, "highest_NQR_line_MHz": 0.145}, "Sr": {"Vzz_1e21_V_per_m2": -2.48, "asymmetry": 0.0, "isotope": "87Sr", "quadrupole_coupling_size_MHz": 18.3, "highest_NQR_line_MHz": 3.05}, "P": {"Vzz_1e21_V_per_m2": -8.34, "asymmetry": 0.57}, "O1": {"Vzz_1e21_V_per_m2": 12.7, "asymmetry": 0.45, "Vzz_axis": "at 26° to its shortest bond (to P)", "isotope": "17O", "quadrupole_coupling_size_MHz": 7.88, "highest_NQR_line_MHz": 2.28}, "O2": {"Vzz_1e21_V_per_m2": 7.92, "asymmetry": 0.07, "Vzz_axis": "towards a neighbouring P", "isotope": "17O", "quadrupole_coupling_size_MHz": 4.9, "highest_NQR_line_MHz": 1.47}, "O3": {"Vzz_1e21_V_per_m2": 8.22, "asymmetry": 0.03, "Vzz_axis": "towards a neighbouring P", "isotope": "17O", "quadrupole_coupling_size_MHz": 5.09, "highest_NQR_line_MHz": 1.53}}}, "ground_state": {"method": "r²SCAN", "program": "dft", "energy_above_hull_meV_per_atom": 0, "magnetic_order": "none"}, "notes_on_the_results": {"notes": ["By Löwdin's projections, O1's p orbital along the axis of Vzz holds 1.48 electrons, and the two across it 1.79 each on average; O2's p orbital along the axis of Vzz holds 1.55 electrons, and the two across it 1.75 each on average; O3's p orbital along the axis of Vzz holds 1.55 electrons, and the two across it 1.75 each on average. These counts move charge from anions to cations, so they compare only between sites with like neighbours, and to about 0.03 electron. In our tests such counts followed large changes of a gradient, but not always those of about 10%."]}, "run_times": {"this_property": ["r²SCAN single point with electric field gradients (19 atoms, 5×5×5 k-mesh): 25 s on 4 vCPUs (Intel Xeon).", "r²SCAN single point (19 atoms, 5×5×5 k-mesh): 42 s on 4 vCPUs (Intel Xeon).", "Together these used 4.5 vCPU-minutes."]}}